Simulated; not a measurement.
{"formula": "Mg2CoV2O8", "space_group": "Cmce", "property": "effective masses", "method": {"name": "r²SCAN+U without spin–orbit coupling or phonons, as the bare bands' conductivity masses, averaged over each edge's carriers at 300 K", "program": "The DFT code and BoltzTraP2 26.3.1"}, "notes": ["A carrier's mass is the harmonic mean over directions.", "The distance to the next band is the least at one k-point, among the states within 0.1 eV of the edge.", "A density-of-states mass is that of one band with both spins which would hold as many carriers.", "The moments are held in their order, which a real crystal may have lost at 300 K. Another order, even of nearly the same energy, can halve or double a heavy mass.", "Values are capped at 50 mₑ. A heavier mass is only rough, and the interpolation's noise can make it far too light.", "These masses can depend strongly on the U, and with the same U two codes differed by a quarter in one of our tests. Real carriers in such a crystal may hop as small polarons, which are left out.", "Coordinates of k are in the reciprocal axes of the conventional cell.", "The remaining notes are on the crystal's structure and ground state.", "In our tests on oxides, the gap in r²SCAN with a U missed measured ones by 0.5 eV on average, and was about as often too wide as too narrow.", "r²SCAN+U can choose the wrong magnetic order, or give one to a crystal that really has none."], "caution": "Some of these results are doubtful; see the notes after them.", "structure": {"cell": {"a": 6.034, "b": 11.435, "c": 8.301}, "sites": [["Mg", "8e", 0.25, 0.1345, 0.25], ["Co", "4a", 0, 0, 0], ["V", "8f", 0, 0.1214, 0.6195], ["O", "8f", 0, 0.0017, 0.247], ["O", "8f", 0, 0.249, 0.7266], ["O", "16g", 0.2288, 0.1177, 0.5004]], "relaxed_in": "r²SCAN+U (U = 2.3 eV on Co and 1 eV on V)", "starting_structure": "a calculated one from the Materials Project"}, "values": {"electron_mass_mₑ": 5.7, "electron_masses_by_direction_mₑ": {"along a": 3.6, "along c": 5.1, "along b": 19}, "electron_density_of_states_mass_mₑ": 6.7, "effective_density_of_conduction_states_at_300_K_per_cm3": 4.3e+20, "conduction_bottom_at": "zone-boundary point k = (0, 1, 0)", "distance_to_the_next_conduction_band_of_its_spin_eV": 0.0, "distance_to_the_conduction_bottom_of_the_other_spin_eV": 0.01, "hole_mass_mₑ": 3.7, "hole_masses_by_direction_mₑ": {"along a": 2.0, "along c": 3.3, "along b": "over 50"}, "hole_density_of_states_mass_mₑ": 3.4, "effective_density_of_valence_states_at_300_K_per_cm3": 1.5e+20, "valence_top_at": "Γ", "distance_to_the_next_valence_band_of_its_spin_eV": 0.14, "distance_to_the_valence_top_of_the_other_spin_eV": 0.29}, "ground_state": {"method": "r²SCAN+U", "program": "dft", "energy_above_hull_meV_per_atom": 0, "magnetic_order": "ferromagnetic", "kind_of_order_is_decided_in_this_method": false}, "notes_on_the_results": {"notes": ["Holes, whose edge lies at Γ: 2.00 mₑ along a, 3.34 along c and 100 along b, with a harmonic mean of 3.71. Their density-of-states mass, that of one band with both spins which would hold as many carriers as all their valleys do, is 3.36 mₑ. At the edge's own wavevector, the next band of its spin lies 0.38 eV lower. Among the states within 0.1 eV of the edge, that vertical distance falls to about 0.14 eV. The other spin's edge lies about 0.29 eV lower.", "The remaining notes are on the crystal's structure and ground state.", "The magnetic order is undecided, since the lowest states are too close to rank with confidence."], "on_the_method": {"known_error": "We have no test on magnets or on bands as narrow as its electrons' and holes', whose masses depend strongly on the functional and the U, and whose real carriers often hop as small polarons."}}, "run_times": {"this_property": ["r²SCAN+U single point with band energies, 5 runs (26 atoms, 144 k-points, spin-polarised): from 28 s (bands at 45 k-points) to 82 s (bands at 320 k-points) on 16 vCPUs (AMD EPYC), summing to 4.3 min.", "BoltzTraP2, band interpolation and Boltzmann transport (26 atoms, 22 bands, 510 irreducible k-points): 10 s on 4 vCPUs (AMD EPYC).", "Together these used 70 vCPU-minutes."]}}